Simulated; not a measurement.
{"formula": "SmIrGe2", "space_group": "Immm", "property": "Bader charges", "method": {"name": "r²SCAN, with Bader's analysis of the density", "program": "our DFT code", "known_error": "In our tests on ten compounds of lanthanides with 4f in the core, our DFT code's charge on the lanthanide was 0.03 to 0.08 e higher than VASP's, and no other element's differed by more."}, "notes": ["Sites are numbered by element in the order of the structure's list, and are given only where an element's atoms differ by 0.05 e or more.", "A Bader charge is not an oxidation state: in a salt it's usually smaller, and in an alloy it also counts how the atoms share the space.", "Our own script averages the atoms' charges, and gives any maximum of the density on a bond between two like atoms of a non-metal or metalloid to those atoms.", "Electrons between the atoms, as in an electride, count as an atom's unless the density has a maximum there.", "The values leave out spin–orbit coupling.", "The remaining notes are on the crystal's structure and ground state.", "Sm is calculated as trivalent, with its 4f electrons held in the core, so their moment and levels are left out. Its PAW file is pslibrary's, regenerated with an added f projector that was set by agreement with VASP.", "The ground state's values with spin–orbit coupling are our DFT code's without it, plus the changes that VASP finds in r²SCAN, since our DFT code can't add it with our PAW files that hold 4f electrons in the core."], "caution": "The crystal's structure or ground state is in some doubt; see the notes after the results.", "values": {"mean_charges_e": {"Sm": 1.61, "Ir": -1.32, "Ge": -0.15}, "charges_of_unlike_sites_e": {"Sm1": 1.66, "Sm2": 1.55, "Ge1": -0.11, "Ge2": -0.56, "Ge3": 0.04}, "mean_basin_volumes_Å3": {"Sm": 18.0, "Ir": 22.7, "Ge": 18.5}}, "structure": {"cell": {"a": 4.328, "b": 8.9, "c": 16.144}, "sites": [["Sm", "4g", 0, 0.2404, 0], ["Sm", "4i", 0, 0, 0.2065], ["Ir", "8l", 0, 0.2476, 0.3542], ["Ge", "4i", 0, 0, 0.4221], ["Ge", "4j", 0.5, 0, 0.077], ["Ge", "8l", 0, 0.3449, 0.1999]], "relaxed_in": "r²SCAN", "starting_structure": "a calculated one from the Materials Project"}, "ground_state": {"method": "r²SCAN", "program": "our DFT code", "energy_above_hull_meV_per_atom": 0, "magnetic_order_without_4f_moments": "none"}, "notes_on_the_results": {"notes": ["The remaining notes are on the crystal's structure and ground state.", "Learned potentials relaxed some other structures of this formula and put them higher, and DFT didn't calculate them, so one may still be lower."]}, "run_times": {"this_property": ["Our DFT code, r²SCAN single point with Bader charges (16 atoms, 288 k-points): 23 s on 16 vCPUs (AMD EPYC)."]}}